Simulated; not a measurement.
{"formula": "Li2ZnSnSe4", "space_group": "Pc", "property": "point defect", "of": {"defect": "N on Se's site", "site": ["Se", "2a", 0.1166, 0.1822, 0.4982]}, "method": {"name": "HSE06 supercell at one k-point, with the atoms held where r²SCAN left them after a search in PBEsol, and corrected for its size", "program": "VASP 6.6.1, with our DFT code for the band gap and the permittivities, and pydefect 0.10.1 for the correction", "known_error": "Only two deep acceptors' levels were checked, which were 0.06 and 0.13 eV deeper than measured; it binds localised holes less deeply than our study in r²SCAN, by up to 2 eV in the widest gaps."}, "notes": ["Only the nearest neighbours are listed, so longer bonds may be left out.", "The remaining notes are on the crystal's structure and ground state.", "The gap in r²SCAN is typically 20 to 30% too narrow, by our tests."], "caution": "Some of these results are doubtful; see the notes after them.", "structure": {"cell": {"a": 6.732, "b": 7.068, "c": 10.738, "beta": 128.78}, "sites": [["Li", "2a", 0, 0.1598, 0], ["Li", "2a", 0.2534, 0.335, 0.755], ["Zn", "2a", 0.7475, 0.3249, 0.2509], ["Sn", "2a", 0.4995, 0.1729, 0.5028], ["Se", "2a", 0.1166, 0.1822, 0.4982], ["Se", "2a", 0.382, 0.3277, 0.2515], ["Se", "2a", 0.6275, 0.1673, 0.0086], ["Se", "2a", 0.8689, 0.3455, 0.7507]], "relaxed_in": "r²SCAN", "starting_structure": "a measured one from the Crystallography Open Database"}, "values": {"host_band_gap_eV": 2.57, "stable_charges": [0, -1], "further_charges_may_be_stable": true, "transition_levels": [{"charges": "0/-1", "above_valence_band_eV": 0.71, "below_conduction_band_eV": 1.86}]}, "ground_state": {"method": "r²SCAN", "program": "our DFT code", "energy_above_hull_meV_per_atom": 0, "magnetic_order": "none"}, "notes_on_the_results": {"notes": ["Charges from +1 to −1 were calculated, in a supercell of 48 atoms whose images lie 9.8 Å apart. There, at one mean-value k-point, away from Γ, VASP relaxed twelve defect structures with PBEsol, and then, with r²SCAN, the best at each charge that the defect held. A relaxation stops, often at its first step in the second functional, once it is predicted to gain under 4 meV more in the first or 8 meV in the second, and that gain is counted. One that runs out of steps may have up to 50 meV left. The size correction (after Kumagai and Oba) uses a static permittivity of 7.5 to 8.3 by axis. Of three sites it is on the one that is lowest at a charge of −1, by 0.00 and 0.09 eV in PBEsol. Its other charges were started only there, and on another site its levels may differ. Of the four sites that Se has, only three were calculated.", "VASP then ran HSE06 on three of the defect's structures and on the perfect cell, with the atoms held. Those are the states that were stable in r²SCAN or might become so, and the hybrid hasn't tested any other charge. The valence-band top is the perfect cell's highest level, moved by r²SCAN's step from its k-point to the true top, and the gap of 2.6 eV is HSE06's by our DFT code. These values leave out spin–orbit coupling, which narrows the ground state's gap by 0.10 eV.", "As the Fermi level rises through the gap, the defect's charge goes from 0 to −1. (0/−1) lies 0.71 eV above the valence-band top and 1.86 eV below the conduction-band bottom. No positive state was found to be stable in the gap (but no starting structure put a second hole into the first one's distortion).", "Counting from the valence-band top, the study from r²SCAN's energies, in the same gap, has (0/−1) at 0.88 eV. That study's energy at a charge of 0 isn't plain r²SCAN's, whose self-interaction tends to spread a carrier. The trapped hole's energy is taken from its orbital, as calculated in the same structure without that carrier.", "At a charge of −1, it has 1 Zn at 1.93 Å, 2 Li at 2.01 Å and 1 Sn at 2.01 Å, where Se had 1 Zn at 2.45 Å, 2 Li at 2.54 Å and 1 Sn at 2.55 Å. At a charge of 0, with one unpaired electron and 78% of the atoms' spin on one N, it has 1 Zn at 1.99 Å, 1 Sn at 2.08 Å and 2 Li at 2.20 Å, where Se had 1 Zn at 2.45 Å, 2 Li at 2.54 Å and 1 Sn at 2.55 Å, and lies 0.3 Å off the site.", "With self-interaction taken out, the study in r²SCAN traps a hole 0.88 eV from the valence-band top, at a charge of 0. Methods can differ by half an eV or more on such a carrier, even on one structure.", "HSE06 often makes so wide a gap too narrow, by a few tenths of an eV or, in the widest, by over 2 eV, so levels may lie further from one edge or both than is given, and one just inside the true gap may be missed."]}, "run_times": {"this_property": ["Our DFT code, r²SCAN single point (16 atoms, 36 k-points): 26 s on 4 vCPUs (Intel Xeon).", "Our DFT code, HSE06 single point with band energies (16 atoms, 36 k-points, bands at 3 k-points): 4.6 min on 16 vCPUs (Intel Xeon).", "Our DFT code, r²SCAN single point with band energies (16 atoms, 54 k-points, bands at 4 k-points): 28 s on 4 vCPUs (Intel Xeon).", "Our DFT code, r²SCAN DFPT Γ-point phonons, permittivity and Born charges with their ground state (16 atoms, 36 k-points, further k-points of its own for the field's response): 2.0 min on 16 vCPUs (AMD EPYC).", "pydefect, finite-size charge corrections, 19 runs: 2 to 4 s each on 4 vCPUs, summing to 47 s.", "Its runs, timed or not, include those on the perfect crystal, and the semilocal search for the defect's structures."]}}